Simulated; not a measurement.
{"formula": "Sr2MnCrO6", "space_group": "Fm-3m", "property": "electric field gradients and quadrupole couplings", "method": {"name": "r²SCAN+U (U = 1.7 eV on Mn and 1 eV on Cr)", "program": "dft", "known_error": "These runs use the DFT code's usual PAW data, as the ground state did."}, "notes": ["The gradients are for atoms at rest. Vzz is the tensor's principal value of largest size. A coupling is the size of eQVzz/h, for the isotope's tabulated quadrupole moment Q (Stone, IAEA, INDC(NDS)-0833, 2021).", "The gradients are those of the magnetic state, whose order, uneven filling of the orbitals or slight distortion can give a site a gradient or an asymmetry that the structure's symmetry forbids. Where it makes a site's atoms differ, the largest is given. An NQR line leaves out the hyperfine field of that order, which would split it.", "The remaining notes are on the crystal's structure and ground state.", "r²SCAN+U can choose the wrong magnetic order, or give one to a crystal that really has none."], "caution": "Some of these results are doubtful; see the notes after them.", "values": {"sites": {"Sr": {"Vzz_1e21_V_per_m2": 0.78, "asymmetry": 0.0, "isotope": "87Sr", "quadrupole_coupling_size_MHz": 5.73, "highest_NQR_line_MHz": 0.955}, "Mn": {"Vzz_1e21_V_per_m2": 0.0}, "Cr": {"Vzz_1e21_V_per_m2": 7.01, "asymmetry": 0.0, "isotope": "53Cr", "quadrupole_coupling_size_MHz": 25.4, "highest_NQR_line_MHz": 12.7}, "O": {"Vzz_1e21_V_per_m2": 9.52, "asymmetry": 0.25, "Vzz_axis": "along ⟨100⟩ (along its bonds to Cr and Mn)", "isotope": "17O", "quadrupole_coupling_size_MHz": 5.89, "highest_NQR_line_MHz": 1.74}}}, "structure": {"cell": {"a": 7.617}, "sites": [["Sr", "8c", 0.25, 0.25, 0.25], ["Mn", "4a", 0, 0, 0], ["Cr", "4b", 0.5, 0.5, 0.5], ["O", "24e", 0.2487, 0, 0]], "relaxed_in": "r²SCAN+U (U = 1.7 eV on Mn and 1 eV on Cr)", "starting_structure": "a calculated one from the Alexandria database"}, "ground_state": {"method": "r²SCAN+U", "program": "dft", "energy_above_hull_meV_per_atom": 37, "magnetic_order": "ferrimagnetic"}, "notes_on_the_results": {"notes": ["At Sr and Cr, a coarser mesh of k-points may change the gradient by up to a quarter, or by 0.04 × 10²¹ V/m² where it is small.", "The remaining notes are on the crystal's structure and ground state.", "The crystal's relaxation began in space group C2/m with 10 atoms in the primitive cell, and ended within 0.03 Å of the higher symmetry of space group Fm-3m.", "The electrons with a U may settle in several states, and this is the lowest that a search found in this cell.", "The crystal comes out as a metal with its U, which suits insulators: a U favours moments, and an order of charges or orbitals that would open a gap can be missed."]}, "run_times": {"this_property": ["r²SCAN+U single point with electric field gradients (10 atoms, 15×15×15 k-mesh, spin-polarised): 1.8 min on 16 vCPUs (Intel Xeon).", "r²SCAN+U single point with electric field gradients on a coarser k-mesh as a check (10 atoms, 12×12×12 k-mesh, spin-polarised): 63 s on 16 vCPUs (Intel Xeon).", "Together these used 45 vCPU-minutes."]}}